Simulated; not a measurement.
{"series": "Guests put into the same voids of amorphous Ta₄₀W₃₅Si₂₅, in which only the guest changes", "guest": "Rh", "host": "amorphous Ta₄₀W₃₅Si₂₅", "what": "One extra Rh atom, put in turn into each cell's roomiest void and the roomiest that lies 4.5 Å or more from that, and the lowest way that was found out of the place in which it comes to rest. That can be the site of a host atom, which it has pushed away. These are single hops, often uphill or with neighbours moving too, and not a path across the film.", "method": "Plane-wave PAW DFT in our DFT code, in neutral cells at the host's own lattice, with a Gaussian smearing of 0.1 eV and no vibrational terms. r²SCAN relaxed the atoms to about 0.025 eV/Å, and ran climbing-image elastic bands to 0.06, at the one k-point (¼, ¼, ¼) and without the program's default test that a top has only one unstable direction. Its energies are single points with a search for lower electronic states, on a shifted 2×2×2 mesh, with a smooth cutoff centred on 510 eV, and are extrapolated to no smearing. PBEsol and RPBE have the same structures, scaled to the host's volume in that functional, with no relaxation or search of their own, so a very low barrier can come out negative. They start from r²SCAN's state, or for a foreign guest from V to Ni afresh, with a moment on it.", "search": "The learned potential PET-MAD-S 1.6 let the guest fall, up to six times, to any lower state that it found within 2 Å or behind a barrier under 0.3 eV. It then pulled it in up to 16 directions until it rested in a well 2 Å or more away, and relaxed up to six of those paths. r²SCAN ran up to four of the lowest. From r²SCAN's start, another learned potential then made bands to up to 32 points around the guest, and r²SCAN ran up to three of the lowest. Where r²SCAN met a lower start, both searches proposed again from there, for up to six rounds in all. r²SCAN's lowest band from the last start that moves the guest 1.8 Å or more is given, with any that ends in a well preferred. In 1 of the voids a like guest's result pointed to a much lower path or site, so its path, or its whole structure with this guest in its place, was tried too, with more rounds from any lower start. ", "definitions": "The solution energy is the cell's with the guest, less the host's and that of an atom of the guest's element. Where the host relaxed to a lower state once the guest was taken out, that state is the reference (host_settled_by_eV). The barrier is the path's top over its start, and the top over the element is the sum of those two. Any settling of the glass along the path counts in its top and end. An element's reference is its crystal, relaxed in each functional: face-centred cubic Rh. A rate is (kT/h) exp(−barrier/kT), with that prefactor assumed, for a guest that is already at the start. It ignores the hop back, and so is no rate of diffusion. Neighbours lie within 0.45 Å of the sum of the two covalent radii. Charges and volumes are Bader's, and are null where the program warned of unstable basins at or beside the guest, and for Be, whose charges proved erratic. Moments are Hirshfeld's, and in a host that is otherwise no magnet a small one on the cell alone may be an artefact. atoms_near lists those within 3.6 Å of the guest, by their x, y and z from it in Å. band is at the one k-point, and gives each image's distance of the guest from its start in Å, and its energy in eV. Of the other bands, an unfinished one was usually stopped as too high, so its top is no saddle, and one to no well ends under 0.05 eV below its top. band's_warnings are the program's own codes. estimated_change_at_a_relaxed_volume_eV comes from the pressures and the bulk modulus, and isn't included in any value.", "lab_check": "This missed its check. It rests on three loose measurements of Cu's activation energy, with a mark of 25% on average. The last probably includes the energy of solution, and our mean top over the element is 58% under it. We found no value that we could use for amorphous Ta–N, Ta–Si–N, Ti–Si–N, W–N or a carbide. In 32 scored cases in metallic glasses the same barrier was on average 53% off, and too low in all. So these single hops' barriers and rates shouldn't be taken for those of long-range diffusion. No solution energy was checked.", "known_errors": "Sites differ, so in nitrides and carbides a case's mean solution energy has a standard error of about 0.24 eV (34% of its typical size), and its mean barrier one of 0.23 eV (18%). In other hosts those are 0.16 eV (26%) and 0.18 eV (16%). A missed path leaves a barrier too high, and a missed site leaves a solution energy too high and usually its barrier too low. A settling of the glass that no run exposed counts as binding, and leaves a solution energy too low. The later rounds of the search lowered the first round's top by over 0.1 eV in 161 of 791 voids. In 5% of hops the motion across the top is chiefly the host's, so the barrier of the guest's own step may differ. In 15 cases, a search twice as hard from another seed moved 90 solution energies by a mean of 0.24 eV (31% of their mean size): 22 down and 14 up by over 0.1 eV, and at worst by 2.0. It moved 88 barriers by a mean of 0.29 eV (22% of their mean size): 22 down and 24 up by over 0.1 eV, and at worst by 2.5. It moved those 15 cases' mean barriers by a mean of 0.16 eV (12% of their mean size). Going from the one k-point to the mesh moved 1309 barriers of voids and vacancies by a mean of 0.05 eV (5% of their mean size), and a 3×3×3 mesh then moved 16 voids' barriers by a mean of 0.02 eV (1% of their mean size). VASP's r²SCAN, on the same structures, differed from 23 barriers by a mean of 0.005 eV (0.5% of their mean size). The test of a top's order left 13 voids' barriers unchanged, 12 of them in metallic glasses. Three more, in trial cells of nitrides, gave no comparison, as the repeat found a lower start. No larger cell was tried.", "the_host": {"cells": "3 periodic cells with no surface, chosen from four or five for a low energy and no strong Bragg peak, though so small a cell can be partly ordered or demixed. Learned potentials quenched them from the melt (NEP89, under 1 GPa, at about 4 and 60 K/ps). The learned PET-MAD-S 1.6 annealed each briefly and kept whichever of 570 or more local disturbances, swaps of unlike atoms among them, lowered it, and r²SCAN relaxed it to about zero stress. Such a glass can still settle further, and a deposited film can be more porous, less pure or crystalline.", "atoms_in_a_cell": {"Si": 25, "Ta": 40, "W": 35}, "in_r²SCAN_without_spin": {"density_g_cm3": 14.7, "one_cell's_rough_bulk_modulus_GPa": 240, "states_at_the_Fermi_level_per_eV_and_atom": 0.52, "mean_Bader_charges_e": {"Si": -0.92, "Ta": 0.78, "W": -0.23}}}, "over_the_voids": {"solution_energy_eV": {"count": 6, "mean": {"r²SCAN": -0.5, "PBEsol": -0.48, "RPBE": -0.43}, "r²SCAN's_range": [-0.76], "r²SCAN's_standard_error": 0.08, "methods'_agreement_beyond_0.05_eV": {"on_each_member's_sign": {"agree": 6, "disagree": 0}, "on_each_pair's_order": {"agree": 12, "disagree": 0, "too_close_to_tell": 3}}}, "barrier_eV": {"count": 6, "mean": {"r²SCAN": 1.24, "PBEsol": 1.23, "RPBE": 1.19}, "methods'_agreement_beyond_0.05_eV": {"on_each_member's_sign": {"agree": 6, "disagree": 0}, "on_each_pair's_order": {"agree": 14, "disagree": 0, "too_close_to_tell": 1}}}, "top_over_the_element_eV": {"count": 6, "mean": {"r²SCAN": 0.74, "PBEsol": 0.75, "RPBE": 0.76}, "r²SCAN's_standard_error": 0.21, "methods'_agreement_beyond_0.05_eV": {"on_each_member's_sign": {"agree": 6, "disagree": 0}, "on_each_pair's_order": {"agree": 14, "disagree": 0, "too_close_to_tell": 1}}}}, "voids": [{"cell": 1, "solution_energy_eV": {"PBEsol": -0.35, "RPBE": -0.33}, "barrier_eV": {"PBEsol": 0.6, "RPBE": 0.6}, "top_over_the_element_eV": {"PBEsol": 0.25, "RPBE": 0.27}, "end_over_start_eV": {"PBEsol": 0.18, "RPBE": 0.21}, "log10_of_the_hop's_rate_per_s": {"100 °C": {"r²SCAN": 4.6, "PBEsol": 4.8, "RPBE": 4.8, "spread": 0.2}, "400 °C": {"r²SCAN": 8.5, "PBEsol": 8.7, "RPBE": 8.6, "spread": 0.2}}, "in_r²SCAN": {"start's_distance_from_the_void_Å": 0.8, "at_the_start": {"neighbours": {"Si": {"count": 2, "shortest_Å": 2.25, "mean_Å": 2.29}, "Ta": {"count": 6, "shortest_Å": 2.49, "mean_Å": 2.97}, "W": {"count": 3, "shortest_Å": 2.56, "mean_Å": 2.71}}, "charge_e": -1.45, "volume_Å³": 17.7, "moment_μB": 0.0, "atoms_near": "Si 1.12 1.93 0.23; Si -0.79 -2.18 -0.17; Ta 2.21 -0.79 0.85; W -1.07 0.22 -2.31; W -2.62 -0.45 -0.15; Ta -1.55 2.41 0.32; Ta 1.01 -1.71 -2.10; W 0.74 1.05 2.61; Ta -0.73 -1.57 2.45; Ta 2.38 0.76 -1.91; Si -2.17 0.59 2.24; Ta 0.19 2.74 -2.05"}, "host_atoms_displaced_over_1_Å_at_the_start": {}, "rise_in_the_cell's_pressure_on_insertion_GPa": 1.95, "estimated_change_at_a_relaxed_volume_eV": {"solution_energy": -0.08, "barrier": -0.01}, "at_the_top": {"neighbours": {"Si": {"count": 2, "shortest_Å": 2.33, "mean_Å": 2.45}, "Ta": {"count": 5, "shortest_Å": 2.49, "mean_Å": 2.92}, "W": {"count": 3, "shortest_Å": 2.57, "mean_Å": 2.72}}, "charge_e": -1.28, "volume_Å³": 18.2, "moment_μB": 0.0, "atoms_near": "Si 1.17 2.00 -0.15; Ta 2.34 -0.47 0.69; Si -1.60 -2.00 -0.10; W -2.53 0.25 -0.35; Ta 0.97 -1.33 -2.11; W -0.87 0.73 -2.45; Ta -0.60 -1.20 2.39; W 0.91 1.36 2.39; Ta -1.41 2.79 0.13; Si -2.04 1.05 2.15; Ta 2.58 1.09 -2.18"}, "moving_most_across_the_top": "Si, 2.6 Å from the guest", "at_the_end": {"neighbours": {"Si": {"count": 3, "shortest_Å": 2.28, "mean_Å": 2.5}, "Ta": {"count": 5, "shortest_Å": 2.61, "mean_Å": 2.77}, "W": {"count": 2, "shortest_Å": 2.87, "mean_Å": 3.08}}, "charge_e": -1.26, "volume_Å³": 18.5, "moment_μB": 0.0}, "jump_Å": 2.25, "neighbours_left_behind": 5, "other_atoms_that_moved_over_1_Å": ["Si 1.6"], "band": [[0.0, 0.0], [0.1, 0.08], [0.2, 0.33], [0.5], [0.6, 0.66], [0.9, 0.52], [1.3, 0.36], [1.6, 0.28], [1.9, 0.26], [2.1, 0.27], [2.2, 0.2]], "other_bands'_tops_eV": ["0.73", "0.73", "2.03 (unfinished)"], "moved_with_spin": false, "rise_in_the_cell's_pressure_from_start_to_top_GPa": 0.15}}, {"cell": 1, "doubts": ["Some of these results are doubtful; see the notes after them."], "solution_energy_eV": {"r²SCAN": -0.76, "PBEsol": -0.7, "RPBE": -0.65}, "barrier_eV": {"r²SCAN": 1.15, "PBEsol": 1.12, "RPBE": 1.12}, "top_over_the_element_eV": {"r²SCAN": 0.39, "PBEsol": 0.42, "RPBE": 0.47}, "end_over_start_eV": {"r²SCAN": -0.38, "PBEsol": -0.31}, "log10_of_the_hop's_rate_per_s": {"100 °C": {"r²SCAN": -2.6, "PBEsol": -2.2, "RPBE": -2.2, "spread": 0.4}, "400 °C": {"r²SCAN": 4.5, "PBEsol": 4.8, "RPBE": 4.8, "spread": 0.3}}, "in_r²SCAN": {"start's_distance_from_the_void_Å": 0.7, "at_the_start": {"neighbours": {"Si": {"count": 3, "shortest_Å": 2.25, "mean_Å": 2.33}, "Ta": {"count": 4, "shortest_Å": 2.49, "mean_Å": 2.83}, "W": {"count": 5, "shortest_Å": 2.8, "mean_Å": 2.99}}, "charge_e": -1.55, "volume_Å³": 17.6, "moment_μB": 0.0}, "host_atoms_displaced_over_1_Å_at_the_start": {}, "rise_in_the_cell's_pressure_on_insertion_GPa": 1.6, "estimated_change_at_a_relaxed_volume_eV": {"solution_energy": -0.05, "barrier": -0.01}, "at_the_top": {"neighbours": {"Si": {"count": 3, "shortest_Å": 2.26, "mean_Å": 2.33}, "Ta": {"count": 4, "shortest_Å": 2.51, "mean_Å": 2.91}, "W": {"count": 5, "shortest_Å": 2.82, "mean_Å": 2.99}}, "charge_e": -1.49, "volume_Å³": 17.7, "moment_μB": 0.0}, "moving_most_across_the_top": "Si, 5.5 Å from the guest", "at_the_end": {"neighbours": {"Si": {"count": 3, "shortest_Å": 2.4, "mean_Å": 2.61}, "Ta": {"count": 5, "shortest_Å": 2.65, "mean_Å": 2.81}, "W": {"count": 2, "shortest_Å": 2.58, "mean_Å": 2.75}}, "charge_e": -1.11, "volume_Å³": 17.9, "moment_μB": 0.0}, "jump_Å": 2.88, "neighbours_left_behind": 8, "other_atoms_that_moved_over_1_Å": ["Ta 1.8", "Si 1.7"], "band": [[0.0, 0.0], [0.0, 0.17], [0.1, 0.39], [0.1, 1.11], [0.1, 0.92], [0.3, 0.75], [0.8, 0.87], [1.7, 0.25], [1.9, 0.37], [2.6, 0.02], [2.9, -0.26]], "other_bands'_tops_eV": ["2.08", "2.27 (unfinished)", "2.32 (unfinished)", "2.84 (unfinished)"], "moved_with_spin": false, "rise_in_the_cell's_pressure_from_start_to_top_GPa": 0.12}, "notes_on_the_results": {"doubts": ["The motion across the top is chiefly that of other atoms, so the barrier of the hopping atom's own step may differ."]}}, {"cell": 2, "solution_energy_eV": {"r²SCAN": -0.36, "PBEsol": -0.34, "RPBE": -0.3}, "end_over_start_eV": {"PBEsol": 1.53, "RPBE": 1.39}, "log10_of_the_hop's_rate_per_s": {"100 °C": {"r²SCAN": -11.8, "PBEsol": -11.6, "RPBE": -9.7, "spread": 2.1}, "400 °C": {"r²SCAN": -0.5, "PBEsol": -0.4, "RPBE": 0.6, "spread": 1.1}}, "in_r²SCAN": {"start's_distance_from_the_void_Å": 0.5, "at_the_start": {"neighbours": {"Si": {"count": 3, "shortest_Å": 2.42, "mean_Å": 2.61}, "Ta": {"count": 4, "shortest_Å": 2.44, "mean_Å": 2.57}, "W": {"count": 4, "shortest_Å": 2.81, "mean_Å": 2.96}}, "charge_e": null, "moment_μB": 0.0}, "host_atoms_displaced_over_1_Å_at_the_start": {}, "rise_in_the_cell's_pressure_on_insertion_GPa": 1.83, "estimated_change_at_a_relaxed_volume_eV": {"solution_energy": -0.07, "barrier": -0.06}, "at_the_top": {"neighbours": {"Si": {"count": 1, "shortest_Å": 2.43, "mean_Å": 2.43}, "Ta": {"count": 4, "shortest_Å": 2.38, "mean_Å": 3.0}, "W": {"count": 5, "shortest_Å": 2.5, "mean_Å": 2.66}}, "charge_e": -1.2, "volume_Å³": 17.3, "moment_μB": 0.0}, "moving_most_across_the_top": "the guest", "at_the_end": {"neighbours": {"Si": {"count": 1, "shortest_Å": 2.65, "mean_Å": 2.65}, "Ta": {"count": 5, "shortest_Å": 2.54, "mean_Å": 3.04}, "W": {"count": 5, "shortest_Å": 2.37, "mean_Å": 2.59}}, "charge_e": -1.11, "volume_Å³": 16.8, "moment_μB": 0.0}, "jump_Å": 2.32, "neighbours_left_behind": 5, "other_atoms_that_moved_over_1_Å": ["W 1.7", "Si 1.1"], "band": [[0.0, 0.0], [0.3, 0.25], [0.7, 0.33], [0.9, 0.33], [0.8], [0.9, 1.12], [1.2, 1.54], [1.6, 1.94], [1.9, 1.84], [2.1, 1.73], [2.3, 1.67]], "other_bands'_tops_eV": ["1.94", "2.52 (unfinished)", "2.57 (unfinished)", "2.65 (unfinished)", "2.94 (unfinished)"], "moved_with_spin": false, "rise_in_the_cell's_pressure_from_start_to_top_GPa": 0.68}}, {"cell": 2, "solution_energy_eV": {"PBEsol": -0.21, "RPBE": -0.2}, "barrier_eV": {"r²SCAN": 1.49, "RPBE": 1.37}, "top_over_the_element_eV": {"r²SCAN": 1.27, "PBEsol": 1.25, "RPBE": 1.16}, "end_over_start_eV": {"r²SCAN": 0.88, "PBEsol": 0.95, "RPBE": 0.81}, "log10_of_the_hop's_rate_per_s": {"100 °C": {"r²SCAN": -7.3, "PBEsol": -6.9, "RPBE": -5.6, "spread": 1.7}, "400 °C": {"r²SCAN": 2.0, "PBEsol": 2.2, "RPBE": 2.9, "spread": 0.9}}, "in_r²SCAN": {"start's_distance_from_the_void_Å": 0.4, "at_the_start": {"neighbours": {"Si": {"count": 3, "shortest_Å": 2.37, "mean_Å": 2.49}, "Ta": {"count": 6, "shortest_Å": 2.47, "mean_Å": 2.82}, "W": {"count": 1, "shortest_Å": 2.57, "mean_Å": 2.57}}, "charge_e": -1.43, "volume_Å³": 17.9, "moment_μB": 0.0}, "host_atoms_displaced_over_1_Å_at_the_start": {}, "rise_in_the_cell's_pressure_on_insertion_GPa": 2.12, "estimated_change_at_a_relaxed_volume_eV": {"solution_energy": -0.09, "barrier": -0.04}, "at_the_top": {"neighbours": {"Si": {"count": 3, "shortest_Å": 2.48, "mean_Å": 2.62}, "Ta": {"count": 6, "shortest_Å": 2.42, "mean_Å": 2.94}, "W": {"count": 2, "shortest_Å": 2.51, "mean_Å": 2.87}}, "charge_e": -1.24, "volume_Å³": 18.0, "moment_μB": 0.0}, "moving_most_across_the_top": "the guest", "at_the_end": {"neighbours": {"Si": {"count": 2, "shortest_Å": 2.29, "mean_Å": 2.29}, "Ta": {"count": 6, "shortest_Å": 2.47, "mean_Å": 2.82}, "W": {"count": 2, "shortest_Å": 2.72, "mean_Å": 2.94}}, "charge_e": -1.58, "volume_Å³": 18.8, "moment_μB": 0.0}, "jump_Å": 2.41, "neighbours_left_behind": 5, "other_atoms_that_moved_over_1_Å": ["Ta 1.0"], "band": [[0.0, 0.0], [0.2, 0.15], [0.7, 0.41], [0.9, 0.88], [1.2, 1.43], [1.6, 1.35], [2.0, 1.17], [2.3, 1.0], [2.4, 0.84]], "other_bands'_tops_eV": ["1.43", "1.69 (unfinished)", "1.71 (unfinished)", "2.12 (unfinished)"], "moved_with_spin": false, "rise_in_the_cell's_pressure_from_start_to_top_GPa": 0.41}}, {"cell": 3, "doubts": ["Some of these results are doubtful; see the notes after them."], "solution_energy_eV": {"PBEsol": -0.7, "RPBE": -0.57}, "barrier_eV": {"r²SCAN": 1.11, "PBEsol": 1.1, "RPBE": 1.14}, "top_over_the_element_eV": {"r²SCAN": 0.49, "PBEsol": 0.4, "RPBE": 0.57}, "end_over_start_eV": {"r²SCAN": 0.72, "PBEsol": 0.8, "RPBE": 0.72}, "log10_of_the_hop's_rate_per_s": {"100 °C": {"r²SCAN": -2.1, "PBEsol": -1.9, "RPBE": -2.5, "spread": 0.6}, "400 °C": {"r²SCAN": 4.8, "PBEsol": 4.9, "RPBE": 4.6, "spread": 0.3}}, "host_settled_by_eV": {"r²SCAN": 0.33}, "in_r²SCAN": {"start's_distance_from_the_void_Å": 1.1, "at_the_start": {"neighbours": {"Si": {"count": 3, "shortest_Å": 2.68, "mean_Å": 2.7}, "Ta": {"count": 5, "shortest_Å": 2.46, "mean_Å": 2.69}, "W": {"count": 2, "shortest_Å": 2.98, "mean_Å": 3.08}}, "charge_e": -1.21, "volume_Å³": 18.6, "moment_μB": 0.0}, "host_atoms_displaced_over_1_Å_at_the_start": {}, "rise_in_the_cell's_pressure_on_insertion_GPa": 1.37, "estimated_change_at_a_relaxed_volume_eV": {"solution_energy": -0.06, "barrier": 0.01}, "at_the_top": {"neighbours": {"Si": {"count": 2, "shortest_Å": 2.22, "mean_Å": 2.28}, "Ta": {"count": 5, "shortest_Å": 2.48, "mean_Å": 2.78}, "W": {"count": 2, "shortest_Å": 2.7, "mean_Å": 2.81}}, "charge_e": -1.62, "volume_Å³": 19.2, "moment_μB": 0.0, "atoms_near": "Si 1.96 0.54 0.89; Si -1.68 0.73 -1.45; Ta -1.88 -1.40 0.81; Ta 1.82 -0.94 -1.45; W -1.94 1.56 1.04; Ta 0.17 0.05 2.88; Ta 1.23 2.16 -1.51; W -0.76 -1.32 -2.50; Ta 0.52 2.69 1.53"}, "moving_most_across_the_top": "the guest", "at_the_end": {"neighbours": {"Si": {"count": 2, "shortest_Å": 2.36, "mean_Å": 2.38}, "Ta": {"count": 6, "shortest_Å": 2.51, "mean_Å": 2.98}, "W": {"count": 3, "shortest_Å": 2.51, "mean_Å": 2.7}}, "charge_e": -1.34, "volume_Å³": 18.1, "moment_μB": 0.0}, "jump_Å": 2.69, "neighbours_left_behind": 4, "other_atoms_that_moved_over_1_Å": ["Si 2.3", "Ta 1.4", "Ta 1.0"], "band": [[0.0, 0.0], [0.1, 0.26], [0.2, 0.58], [0.2, 0.63], [0.5, 0.58], [0.8, 0.84], [1.5, 0.88], [1.8], [2.2, 0.87], [2.5, 0.81], [2.7, 0.77]], "other_bands'_tops_eV": ["0.98", "1.81", "1.19 (unfinished)", "1.19 (unfinished)", "1.20 (unfinished)", "1.82 (unfinished)"], "moved_with_spin": false, "rise_in_the_cell's_pressure_from_start_to_top_GPa": -0.11}, "notes_on_the_results": {"doubts": ["The host settled by 0.3 eV around this guest, so its cell is no longer quite the one that other guests met."]}}, {"cell": 3, "doubts": ["Some of these results are doubtful; see the notes after them."], "solution_energy_eV": {"r²SCAN": -0.61, "PBEsol": -0.6, "RPBE": -0.52}, "barrier_eV": {"r²SCAN": 1.27, "PBEsol": 1.29, "RPBE": 1.23}, "top_over_the_element_eV": {"r²SCAN": 0.66, "PBEsol": 0.69, "RPBE": 0.71}, "end_over_start_eV": {"r²SCAN": 1.12, "PBEsol": 1.14, "RPBE": 1.1}, "log10_of_the_hop's_rate_per_s": {"100 °C": {"r²SCAN": -4.2, "PBEsol": -4.5, "RPBE": -3.7, "spread": 0.8}, "400 °C": {"r²SCAN": 3.7, "PBEsol": 3.5, "RPBE": 3.9, "spread": 0.4}}, "host_settled_by_eV": {"r²SCAN": 0.33}, "in_r²SCAN": {"start's_distance_from_the_void_Å": 0.6, "at_the_start": {"neighbours": {"Si": {"count": 3, "shortest_Å": 2.28, "mean_Å": 2.33}, "Ta": {"count": 4, "shortest_Å": 2.57, "mean_Å": 2.78}, "W": {"count": 4, "shortest_Å": 2.86, "mean_Å": 3.09}}, "charge_e": -1.55, "volume_Å³": 18.1, "moment_μB": 0.0}, "host_atoms_displaced_over_1_Å_at_the_start": {}, "rise_in_the_cell's_pressure_on_insertion_GPa": 1.55, "estimated_change_at_a_relaxed_volume_eV": {"solution_energy": -0.07, "barrier": -0.04}, "at_the_top": {"neighbours": {"Si": {"count": 2, "shortest_Å": 2.36, "mean_Å": 2.66}, "Ta": {"count": 5, "shortest_Å": 2.46, "mean_Å": 2.81}, "W": {"count": 3, "shortest_Å": 2.64, "mean_Å": 2.93}}, "charge_e": -1.28, "volume_Å³": 18.3, "moment_μB": 0.0}, "moving_most_across_the_top": "the guest", "at_the_end": {"neighbours": {"Si": {"count": 1, "shortest_Å": 2.46, "mean_Å": 2.46}, "Ta": {"count": 5, "shortest_Å": 2.44, "mean_Å": 2.74}, "W": {"count": 3, "shortest_Å": 2.67, "mean_Å": 2.82}}, "charge_e": -1.28, "volume_Å³": 18.3, "moment_μB": 0.0}, "jump_Å": 1.89, "neighbours_left_behind": 6, "other_atoms_that_moved_over_1_Å": ["Ta 1.1"], "band": [[0.0, 0.0], [0.3, 0.03], [0.5, 0.03], [0.6, 0.31], [1.0, 0.93], [1.5, 1.34], [1.9, 1.23]], "other_bands'_tops_eV": ["1.75", "1.93", "2.09 (unfinished)", "2.33 (unfinished)", "2.33 (unfinished)", "2.44 (unfinished)", "2.81 (unfinished)"], "moved_with_spin": false, "rise_in_the_cell's_pressure_from_start_to_top_GPa": 0.41}, "notes_on_the_results": {"doubts": ["The host settled by 0.3 eV around this guest, so its cell is no longer quite the one that other guests met."]}}], "run_times": ["a search for paths on the learned potential PET-MAD-S 1.6 (101 atoms): 2,638 s on 16 vCPUs (AMD EPYC).", "r²SCAN relaxations and elastic bands in our DFT code, for a guest in a void, 6 runs (101 atoms): 1,230 to 1,752 s each on 16 vCPUs (AMD EPYC).", "searches for saddles and their ends with a learned potential, and not DFT, 6 runs (101 atoms): 51 to 195 s each on one shared H100.", "r²SCAN relaxations and elastic bands in our DFT code, for a guest in a void, 8 runs (101 atoms): 65 to 135 s each on one H200.", "searches for lower electronic states, and single points in r²SCAN, PBEsol and RPBE, in our DFT code, 9 runs (100 to 101 atoms): 38 to 128 s each on one H200.", "a search for paths on the learned potential PET-MAD-S 1.6, 2 runs (101 atoms): 2,112 to 2,420 s each on 4 vCPUs (AMD EPYC).", "r²SCAN relaxations and elastic bands in our DFT code, for a guest in a void (101 atoms): 28 s on one H100.", "searches for lower electronic states, and single points in r²SCAN, PBEsol and RPBE, in our DFT code, 2 runs (100 to 101 atoms): 45 to 121 s each on one H100.", "r²SCAN relaxation of an element's crystal in our DFT code (1 atoms): 9 s on 8 vCPUs (AMD EPYC).", "PBEsol relaxation of an element's crystal in our DFT code (1 atoms): 7 s on 8 vCPUs (AMD EPYC).", "RPBE relaxation of an element's crystal in our DFT code (1 atoms): 9 s on 8 vCPUs (AMD EPYC)."]}